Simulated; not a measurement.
{"formula": "Tl4Mn3Cl10", "space_group": "I4/mmm", "property": "band gap", "method": {"name": "HSE06, without phonons or spin–orbit coupling, but for the values that name the coupling", "program": "dft", "known_error": "In our tests on 44 magnetic insulators of 3d metals, HSE06 missed the measured gap, mostly an edge of absorption, by 0.7 eV on average, and was usually too wide."}, "notes": ["Whether the gap is direct is judged in the zone of the magnetic cell, which is twice as large as the crystal's primitive cell and folds its bands.", "Excitations within a partly filled d shell can absorb light far below this gap.", "That is with the moments along c, and is only an estimate, since a magnet's band edges may be other states in the two methods.", "The remaining notes are on the crystal's structure and ground state.", "r²SCAN+U+rVV10 can choose the wrong magnetic order, or give one to a crystal that really has none."], "caution": "The crystal's structure or ground state is in some doubt; see the notes after the results.", "values": {"band_gap_eV": 4.69, "gap_type": "indirect", "least_direct_gap_eV": 4.77, "band_gap_with_spin_orbit_eV": 4.38, "sizes_of_the_largest_moments_within_atomic_spheres_μB": {"Mn": 4.43}}, "structure": {"cell": {"a": 4.984, "c": 35.56}, "sites": [["Tl", "4e", 0, 0, 0.2993], ["Tl", "4e", 0, 0, 0.4316], ["Mn", "2a", 0, 0, 0], ["Mn", "4e", 0, 0, 0.142], ["Cl", "4c", 0, 0.5, 0], ["Cl", "4e", 0, 0, 0.0702], ["Cl", "4e", 0, 0, 0.2114], ["Cl", "8g", 0, 0.5, 0.1384]], "relaxed_in": "r²SCAN+U+rVV10 (U = 1.7 eV on Mn)", "starting_structure": "a calculated one from the Alexandria database"}, "ground_state": {"method": "r²SCAN+U+rVV10", "program": "dft", "energy_above_hull_meV_per_atom": 16, "band_gap_eV": 3.98, "band_gap_with_spin_orbit_eV": 3.67, "magnetic_order": "antiferromagnetic"}, "notes_on_the_results": {"notes": ["The gap with spin–orbit coupling is HSE06's, less the 0.31 eV that the coupling takes from the gap in r²SCAN+U+rVV10 on this structure.", "The remaining notes are on the crystal's structure and ground state.", "The ground state's band edges weren't searched for again with spin–orbit coupling, so its gap with that may be too wide."]}, "run_times": {"this_property": ["HSE06 single point with band energies (34 atoms, 9 k-points, bands at 7 k-points, spin-polarised): 65 s on 32 vCPUs (Intel Xeon)."]}}